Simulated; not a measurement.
{"formula": "Mg3Zr5", "space_group": "Pmm2", "property": "relaxed structure and formation energy", "method": {"name": "r²SCAN", "program": "dft", "known_error": "On alloys and other crystals with few anions or none in our tests, it missed measured formation enthalpies by 0.05 eV per atom and volumes by 1.5% on average. Its competing phases and elements may have used any of our builds. Put on one zero, their energies agreed within 0.13 meV per atom in nine of ten, but about one magnetic run in fifty ended in another state."}, "notes": ["A learned potential took the relaxation's first steps, and DFT finished it. No distortion of lower symmetry was looked for, except any that an order of spins or orbitals brings, so the crystal may be unstable against one.", "The hull is built from a list of measured and predicted phases of these elements, in the same method. Most of those were relaxed by a learned potential and then loosely by DFT, which in a few left the potential's cell as it was.", "In our tests the cohesive energies of 22 transition metals missed by 0.4 eV per atom on average, and a compound carries its elements' errors in proportion.", "The states at the Fermi level are averaged over about 0.1 eV.", "A label such as Mg1 counts that element's sites, in the structure's order.", "The formation energy is relative to hcp Mg and ω-Zr (lower in r²SCAN than its usual form).", "Our list of phases has no other structure of this formula, so none was compared."], "values": {"formation_energy_eV_per_atom": 0.036, "energy_above_hull_meV_per_atom": 54, "cohesive_energy_eV_per_atom": 4.16, "band_gap_eV": 0.0, "states_at_fermi_level_per_eV_per_atom": 0.77, "unenhanced_sommerfeld_coefficient_mJ_per_K2_per_mol_of_atoms": 1.82, "density_g_per_cm3": 4.78, "volume_Å3_per_atom": 22.99, "magnetic_order": "none", "dimensions_of_bonding": 3, "is_polar": true, "nearest_neighbours_Å": {"Mg–Mg": 3.13, "Zr–Zr": 3.13}, "neighbours": {"Mg1": "6 Mg (4 at 3.13 and 2 at 3.20 Å) and 6 Zr (2 at 3.20 and 4 at 3.24 Å) [cuboctahedron]", "Mg2": "6 Mg at 3.13 to 3.23 Å and 6 Zr (2 at 3.21, 2 at 3.23 and 2 at 3.24 Å) [cuboctahedron]", "Zr1": "8 Zr (4 at 3.19 and 4 at 3.20 Å) and 4 Mg at 3.23 Å [cuboctahedron]", "Zr2": "8 Zr (4 at 3.15 and 4 at 3.20 Å) and 4 Mg at 3.24 Å [cuboctahedron]", "Zr3": "6 Zr (4 at 3.13 and 2 at 3.20 Å) and 6 Mg (2 at 3.20 and 4 at 3.21 Å) [cuboctahedron]", "Zr4": "10 Zr at 3.13 to 3.25 Å and 2 Mg at 3.24 Å [cuboctahedron]"}, "lowest_mixture_of_other_formulas": [{"formula": "MgZr", "space_group": "P4/nmm", "share_of_atoms": 0.75, "formation_energy_eV_per_atom": -0.023, "structure_is_from": "OQMD"}, {"formula": "Zr", "share_of_atoms": 0.25}], "energy_above_that_mixture_meV_per_atom": 54}, "structure": {"cell": {"a": 3.195, "b": 6.403, "c": 8.989}, "sites": [["Mg", "1a", 0, 0, 0], ["Mg", "2h", 0.5, 0.2521, 0.2391], ["Zr", "1a", 0, 0, 0.4948], ["Zr", "1b", 0, 0.5, 0.4987], ["Zr", "1b", 0, 0.5, 0.9853], ["Zr", "2h", 0.5, 0.2534, 0.7436]], "relaxed_in": "r²SCAN", "before_relaxation": {"source": "a calculated one from the Alexandria database", "space_group": "Pmm2", "cell": {"a": 3.178, "b": 6.382, "c": 9.051}, "sites": [["Mg", "1a", 0, 0, 0], ["Mg", "2h", 0.5, 0.2535, 0.2405], ["Zr", "1a", 0, 0, 0.4965], ["Zr", "1b", 0, 0.5, 0.4999], ["Zr", "1b", 0, 0.5, 0.9855], ["Zr", "2h", 0.5, 0.2515, 0.7448]]}}, "notes_on_the_results": {"notes": ["The relaxed crystal is itself among the listed phases, one from Alexandria.", "No lower state came from starting with parallel or opposed spins. The first, coarse run had moments, which died in the relaxation."]}, "run_times": {"relaxation_and_ground_state": ["The learned potential PET-MAD, first guess at the structure, which DFT may not use (8 atoms): 16 s on 4 vCPUs (AMD EPYC).", "r²SCAN single point, 21 runs: from 5 s (8 atoms, 168 k-points, light settings) to 2.0 min (16 atoms, 84 k-points, spin-polarised, light settings) on 4 vCPUs, summing to 11 min.", "r²SCAN single point (16 atoms, 100 k-points, spin-polarised, light settings): 14 s on 16 vCPUs (Intel Xeon 6975P-C).", "r²SCAN relaxation, 2 runs (8 atoms, 192 k-points, spin-polarised, 5 steps): 49 to 78 s each on 4 vCPUs (Intel Xeon 6975P-C).", "r²SCAN single point with band energies (8 atoms, 216 k-points, bands at 240 k-points): 35 s on 4 vCPUs (Intel Xeon 6975P-C).", "Together these used 61 vCPU-minutes."]}}